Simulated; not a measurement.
{"formula": "MnInCrO4", "space_group": "Imma", "property": "effective masses", "method": {"name": "r²SCAN+U without spin–orbit coupling or phonons, as the bare bands' conductivity masses, averaged over each edge's carriers at 300 K", "program": "The DFT code and BoltzTraP2 26.3.1"}, "notes": ["A carrier's mass is the harmonic mean over directions.", "The distance to the next band is the least at one k-point, among the states within 0.1 eV of the edge.", "The masses are averaged over magnetic domains.", "Spin–orbit coupling on its heavy atoms can change the masses markedly.", "The moments are held in their order, which a real crystal may have lost at 300 K. Another order, even of nearly the same energy, can halve or double a heavy mass.", "These masses can depend strongly on the U, and with the same U two codes differed by a quarter in one of our tests. Real carriers in such a crystal may hop as small polarons, which are left out.", "The remaining notes are on the crystal's structure and ground state.", "In our tests on oxides, the gap in r²SCAN with a U missed measured ones by 0.5 eV on average, and was about as often too wide as too narrow.", "r²SCAN+U can choose the wrong magnetic order, or give one to a crystal that really has none."], "caution": "Some of these results are doubtful; see the notes after them.", "values": {"electron_mass_mₑ": 0.37, "electron_masses_by_direction_mₑ": {"along b": 0.35, "along c": 0.36, "along a": 0.39}, "electron_density_of_states_mass_mₑ": 0.36, "effective_density_of_conduction_states_at_300_K_per_cm3": 5.4e+18, "distance_to_the_next_conduction_band_of_its_spin_eV": 0.96, "hole_mass_mₑ": 8.1, "hole_masses_by_direction_mₑ": {"along a": 5.9, "along c": 9.0, "along b": 11}, "hole_density_of_states_mass_mₑ": 6.3, "effective_density_of_valence_states_at_300_K_per_cm3": 3.9e+20, "distance_to_the_next_valence_band_of_its_spin_eV": 0.04}, "structure": {"cell": {"a": 6.075, "b": 6.29, "c": 8.777}, "sites": [["Mn", "4e", 0, 0.25, 0.6263], ["In", "4a", 0, 0, 0], ["Cr", "4c", 0.25, 0.25, 0.25], ["O", "8h", 0, 0.0344, 0.247], ["O", "8i", 0.2393, 0.25, 0.021]], "relaxed_in": "r²SCAN+U (U = 1.7 eV on Mn and 1 eV on Cr)", "starting_structure": "a calculated one from the Alexandria database"}, "ground_state": {"method": "r²SCAN+U", "program": "dft", "energy_above_hull_meV_per_atom": 36, "magnetic_order": "antiferromagnetic"}, "notes_on_the_results": {"notes": ["The magnetic cell is twice as large as the crystal's primitive cell. That folds the bands, so the next band can be the same one, brought from another wavevector."], "on_the_method": {"known_error": "We have no test on magnets or on bands as narrow as its holes', whose masses depend strongly on the functional and the U, and whose real carriers often hop as small polarons."}}, "run_times": {"this_property": ["r²SCAN+U single point with band energies, 5 runs (28 atoms, 108 k-points, spin-polarised): from 45 s (bands at 57 k-points) to 3.6 min (bands at 265 k-points) on 16 vCPUs (AMD EPYC), summing to 8.3 min.", "BoltzTraP2, band interpolation and Boltzmann transport (28 atoms, 16 bands, 402 irreducible k-points): 12 s on 4 vCPUs (AMD EPYC).", "Together these used 2.2 vCPU-hours."]}}